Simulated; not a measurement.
{"formula": "ZnO", "space_group": "P3m1", "property": "elastic stiffness", "method": {"name": "r²SCAN, from the stresses under strains of about 1% with the atoms relaxed, at 0 K", "program": "dft", "known_error": "In our tests of r²SCAN on semiconductors and insulators without moments, the bulk modulus was typically 6% from the measured one (167 crystals), and the shear modulus 4%, mostly too high (57)."}, "notes": ["The constants are the independent ones, in Voigt's notation, with x along a and y in the plane of a and b.", "The first three moduli are a polycrystal's, as Hill's means of Reuss's and Voigt's bounds, and they give the sound speeds and the Debye temperature. The hydrostatic bulk modulus is a single crystal's, in the limit of zero pressure. The minimum conductivity is Cahill's estimate of what vibrations alone would carry in the same solid fully disordered, at high temperature, and isn't the crystal's.", "An elastically stable crystal can still have unstable vibrations.", "The remaining notes are on the crystal's structure and ground state.", "The gap of an oxide of Zn, Cd, In or tetravalent Sn in r²SCAN is often half the real one."], "values": {"bulk_modulus_GPa": 150, "shear_modulus_GPa": 41.8, "young_modulus_GPa": 115, "poisson_ratio": 0.37, "elastically_stable": true, "elastic_constants_GPa": {"C11": 210, "C12": 131, "C13": 110, "C33": 228, "C44": 37.0, "C14": 0.0}, "density_g_per_cm3": 5.72, "hydrostatic_bulk_modulus_GPa": 150, "bulk_modulus_bounds_GPa": [150, 150], "shear_modulus_bounds_GPa": [41.1, 42.4], "universal_anisotropy_index": 0.16, "bulk_over_shear_modulus": 3.59, "young_moduli_along_x_y_z_GPa": [118, 118, 157], "linear_compressibilities_along_x_y_z_per_TPa": [2.2, 2.2, 2.25], "longitudinal_sound_speed_km_per_s": 5.99, "transverse_sound_speed_km_per_s": 2.7, "mean_sound_speed_km_per_s": 3.05, "debye_temperature_K": 398, "minimum_lattice_thermal_conductivity_W_per_m_K": 1.2}, "measured": ["Measured on ZnO (wurtzite, P63mc): Debye temperature 416 K (extrapolated to 0 K).", "Measured on ZnO (wurtzite, P63mc): Debye temperature 400 K (300 K).", "Measured on ZnO (P63mc): Debye temperature 416 K.", "Measured on ZnO (wurtzite, P63mc): Poisson's ratio 0.35 (Voigt average from measured single-crystal stiffnesses).", "Measured on ZnO (P63mc): Poisson's ratio 0.36 (polycrystal, 298 K).", "Measured on ZnO (P63mc): Poisson's ratio 0.345 (isotropic average of measured elastic constants).", "Measured on ZnO (P63mc): Young's modulus 127 GPa.", "Measured on ZnO (hexagonal, P63mc): Young's modulus 122 GPa (polycrystal, 293 K).", "Measured on ZnO (P63mc): Young's modulus 125 GPa (ceramic, approximate, extrapolated to zero porosity, ultrasonic velocity).", "Measured on ZnO (wurtzite, P63mc): bulk modulus 144 GPa (single crystal, average computed from measured stiffnesses).", "Measured on ZnO (wurtzite, P63mc): bulk modulus 143.58 GPa (single crystal, 293 K, adiabatic, Hill average, ultrasonic pulse).", "Measured on ZnO (P63mc): bulk modulus 139.4 GPa (adiabatic).", "Measured on ZnO (phase not stated): density 5606 kg/m³ (hexagonal).", "Measured on ZnO (P63mc): density 5.61 g/cm³ (bulk).", "Measured on ZnO (wurtzite, P63mc): density 5.7 g/cm³ (300 K).", "Measured on ZnO (P63mc): longitudinal speed of sound 6.37 km/s (303 K).", "Measured on ZnO (zincite, P63mc): longitudinal speed of sound 6.4 km/s.", "Measured on ZnO (hexagonal, point group 6mm, P63mc): longitudinal speed of sound 6400 m/s (single crystal, extensional mode).", "Measured on ZnO (hexagonal, P63mc): shear modulus 45 GPa (293 K, polycrystal average from single-crystal data).", "Measured on ZnO (P63mc): shear modulus 44.2 GPa.", "Measured on ZnO (P63mc): transverse speed of sound 2.73 km/s (303 K).", "Measured on ZnO (wurtzite, P63mc): transverse speed of sound 2945 m/s.", "Measured on ZnO (P63mc): transverse speed of sound 2.945 km/s (single crystal, thickness shear mode)."], "structure": {"cell": {"a": 3.229, "c": 15.686}, "sites": [["Zn", "1a", 0, 0, 0], ["Zn", "1a", 0, 0, 0.3334], ["Zn", "1a", 0, 0, 0.6665], ["Zn", "1b", "1/3", "2/3", 0.1669], ["Zn", "1b", "1/3", "2/3", 0.4999], ["Zn", "1c", "2/3", "1/3", 0.8334], ["O", "1a", 0, 0, 0.1261], ["O", "1a", 0, 0, 0.4592], ["O", "1a", 0, 0, 0.7927], ["O", "1b", "1/3", "2/3", 0.2927], ["O", "1b", "1/3", "2/3", 0.6258], ["O", "1c", "2/3", "1/3", 0.9592]], "relaxed_in": "r²SCAN", "starting_structure": "a calculated one from the Alexandria database"}, "ground_state": {"method": "r²SCAN", "program": "dft", "energy_above_hull_meV_per_atom": 0, "magnetic_order": "none"}, "run_times": {"this_property": ["r²SCAN relaxation in a fixed cell for the elastic constants, 4 runs (12 atoms, 162 k-points, 4 steps): 10 to 16 s each on 16 vCPUs (AMD EPYC), summing to 54 s.", "r²SCAN relaxation in a fixed cell for the elastic constants (12 atoms, 162 k-points, 1 step): 14 s on 4 vCPUs (AMD EPYC).", "Together these used 15 vCPU-minutes."]}}